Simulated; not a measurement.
{"formula": "TaCuSi", "space_group": "Imma", "property": "relaxed structure and formation energy", "method": {"name": "r²SCAN", "program": "dft", "known_error": "On alloys and other crystals with few anions or none in our tests, it missed measured formation enthalpies by 0.05 eV per atom and volumes by 1.5% on average. Its competing phases and elements may have used any of our builds. Put on one zero, their energies agreed within 0.13 meV per atom in nine of ten, but about one magnetic run in fifty ended in another state."}, "notes": ["A learned potential took the relaxation's first steps, and DFT finished it. No distortion of lower symmetry was looked for, except any that an order of spins or orbitals brings, so the crystal may be unstable against one.", "The values with spin–orbit coupling rest on a further run, with no atom moved. All the others leave it out.", "The hull is built from a list of measured and predicted phases of these elements, in the same method. Most of those were relaxed by a learned potential and then loosely by DFT, which in a few left the potential's cell as it was.", "In our tests the cohesive energies of 22 transition metals missed by 0.4 eV per atom on average, and a compound carries its elements' errors in proportion.", "The states at the Fermi level are averaged over about 0.1 eV.", "The formation energy is relative to bcc Ta, fcc Cu and diamond Si."], "caution": "Some of these results are doubtful; see the notes after them.", "structure": {"cell": {"a": 4.787, "b": 4.947, "c": 6.764}, "sites": [["Ta", "4e", 0, 0.25, 0.6292], ["Cu", "4c", 0.25, 0.25, 0.25], ["Si", "4a", 0, 0, 0]], "relaxed_in": "r²SCAN", "before_relaxation": {"source": "a calculated one from the Alexandria database", "space_group": "Imma", "cell": {"a": 4.829, "b": 4.991, "c": 6.81}, "sites": [["Ta", "4e", 0, 0.25, 0.6302], ["Cu", "4c", 0.25, 0.25, 0.25], ["Si", "4a", 0, 0, 0]]}}, "values": {"formation_energy_eV_per_atom": -0.401, "energy_above_hull_meV_per_atom": 33, "cohesive_energy_eV_per_atom": 5.91, "band_gap_eV": 0.0, "states_at_fermi_level_per_eV_per_atom": 0.12, "unenhanced_sommerfeld_coefficient_mJ_per_K2_per_mol_of_atoms": 0.29, "density_g_per_cm3": 11.3, "volume_Å3_per_atom": 13.35, "magnetic_order": "none", "formation_energy_with_spin_orbit_eV_per_atom": -0.402, "band_gap_with_spin_orbit_eV": 0.0, "states_at_fermi_level_with_spin_orbit_per_eV_per_atom": 0.1, "dimensions_of_bonding": 3, "is_polar": false, "nearest_neighbours_Å": {"Cu–Cu": 2.39, "Cu–Si": 2.41, "Ta–Si": 2.8}, "neighbours": {"Ta": "6 Si (2 at 2.80 and 4 at 2.83 Å), 6 Cu (2 at 2.83 and 4 at 2.87 Å) and 4 Ta (2 at 2.90 and 2 at 3.03 Å)", "Cu": "2 Cu at 2.39 Å, 4 Si at 2.41 Å and 6 Ta (2 at 2.83 and 4 at 2.87 Å) [icosahedron]", "Si": "4 Cu at 2.41 Å, 2 Si at 2.47 Å and 6 Ta (2 at 2.80 and 4 at 2.83 Å) [icosahedron]"}, "lowest_mixture_of_other_formulas": [{"formula": "Ta5Cu4Si4", "space_group": "I4/m", "share_of_atoms": 0.774, "formation_energy_eV_per_atom": -0.486, "structure_is_by_analogy": true}, {"formula": "Cu4Si", "space_group": "P2_13", "share_of_atoms": 0.119, "formation_energy_eV_per_atom": -0.081, "structure_is_from": "our own calculations"}, {"formula": "TaSi2", "space_group": "P6_422", "share_of_atoms": 0.107, "formation_energy_eV_per_atom": -0.46, "structure_is_from": "the Materials Project"}], "energy_above_that_mixture_meV_per_atom": 33}, "notes_on_the_results": {"notes": ["Another structure of this formula, one from OQMD in space group Pnma, lies 18 meV per atom below the crystal. That structure has a formation energy of −0.419 eV per atom and 13.8 Å³ per atom, and is listed with 12 atoms in its primitive cell. On its own mesh of k-points, that structure's gap is zero in r²SCAN.", "No lower state came from starting with parallel spins.", "It has no gap, as the valence and conduction bands overlap, by at least 0.47 eV.", "With spin–orbit coupling it has no gap, as the valence and conduction bands overlap by at least 0.29 eV. Without it there is none, as they overlap by at least 0.47 eV. The two overlaps come from different k-points, so a change in them needn't all be the coupling's."]}, "run_times": {"relaxation_and_ground_state": ["The learned potential PET-MAD, first guess at the structure, which DFT may not use (6 atoms): 8 s on 4 vCPUs (Intel Xeon).", "r²SCAN single point, 5 runs (6 atoms): from 10 s (432 k-points, light settings) to 19 s (432 k-points, spin-polarised, light settings) on 4 vCPUs (Intel Xeon), summing to 66 s.", "r²SCAN relaxation (6 atoms, 8×8×8 k-mesh, 6 steps): 18 s on 4 vCPUs (Intel Xeon).", "r²SCAN single point with band energies, 2 runs (6 atoms, 8×8×8 k-mesh): 6 s (bands at 433 k-points) and 9 s (bands at 1,361 k-points) on 16 vCPUs (AMD EPYC).", "r²SCAN single point with band energies, 2 runs (6 atoms, 8×8×8 k-mesh): 27 s (bands at 60 k-points) and 29 s (bands at 52 k-points) on 4 vCPUs (Intel Xeon).", "r²SCAN single point with density of states (6 atoms, 6×6×6 k-mesh, 12×12×12 k-mesh for the density of states): 19 s on 4 vCPUs (Intel Xeon).", "r²SCAN+SOC single point with density of states (6 atoms, 6×6×6 k-mesh, 12×12×12 k-mesh for the density of states): 26 s on 16 vCPUs (AMD EPYC).", "r²SCAN+SOC single point with band energies (6 atoms, 6×6×6 k-mesh, bands at 13 k-points): 18 s on 4 vCPUs (Intel Xeon).", "Together these used 23 vCPU-minutes."]}}